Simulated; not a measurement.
{"formula": "Pa3IBr7", "space_group": "P3m1", "property": "a calculation that gave no result", "of": {"calculation": "a fit to the energies of spin orders", "settings": {"transition": "Curie"}}, "method": {"name": "a fit to the energies of spin orders, for the crystal as relaxed in r²SCAN+rVV10", "program": "The DFT code for the ground state"}, "notes": ["The remaining notes are on the crystal's structure and ground state.", "Few compounds of Pa have been made, so a missing competing phase is likelier than usual.", "A partly filled 5f shell has several states in r²SCAN, and a calculation can end in one that is up to 0.1 eV per atom above the lowest, with another gap and another ranking of the magnetic orders.", "r²SCAN puts the filled 5f levels of protactinium too high and the empty ones too low, so the real gap may be much wider than r²SCAN's, as it was by 1.5 to 2 eV in our tests of three dioxides.", "With spin–orbit coupling a gap in r²SCAN+rVV10 is usually too narrow, so it needn't be nearer the real one than the gap without.", "r²SCAN+rVV10 can choose the wrong magnetic order, or give one to a crystal that really has none."], "caution": "Some of these results are doubtful; see the notes after them.", "structure": {"cell": {"a": 7.594, "c": 7.019}, "sites": [["Pa", "3d", 0.1724, 0.8276, 0], ["I", "1a", 0, 0, 0.3118], ["Br", "1b", "1/3", "2/3", 0.7012], ["Br", "3d", 0.5079, 0.4921, 0.2588], ["Br", "3d", 0.8247, 0.1753, 0.7485]], "relaxed_in": "r²SCAN+rVV10", "starting_structure": "a calculated one from the Alexandria database"}, "ground_state": {"method": "r²SCAN+rVV10", "program": "dft", "energy_above_hull_meV_per_atom": 76, "magnetic_order": "ferromagnetic", "kind_of_order_is_decided_in_this_method": false}, "notes_on_the_results": {"notes": ["Those differ slightly, which adds to the error of any difference between the runs, and can by itself fail a check.", "The calculation in r²SCAN+rVV10 gave no ordering temperature. The couplings were to be fitted to the energies of collinear orders. 11 runs were made, in cells of up to 22 atoms, of which 2 are left out, for moments that changed their sizes or directions. The k-meshes have 30 to 64 points. That leaves too few to fix the couplings, so there are no values. Spins that turn over or change size with their order don't follow a Heisenberg model.", "The remaining notes are on the crystal's structure and ground state.", "The ground state's moments on protactinium are the spins alone, without the orbital moments that spin–orbit coupling brings. The real moments on protactinium, and their order, may be quite different, or they may vanish.", "The magnetic order is undecided, since the lowest states are too close to rank with confidence."]}, "run_times": {"this_calculation": ["r²SCAN+rVV10 single point (11 atoms, 4×4×4 k-mesh, spin-polarised): 66 s on 16 vCPUs (Intel Xeon).", "r²SCAN+rVV10 single point, 9 runs (22 atoms, spin-polarised): from 14 s (36 k-points) to 64 s (30 k-points) on 16 vCPUs, summing to 4.8 min.", "r²SCAN+rVV10 single point (11 atoms, 4×4×4 k-mesh, spin-polarised): 46 s on 4 vCPUs (Intel Xeon).", "Together these used 97 vCPU-minutes."]}}